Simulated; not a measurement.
{"formula": "Li2Sr3In", "space_group": "P-3m1", "property": "relaxed structure and formation energy", "method": {"name": "r²SCAN", "program": "dft", "known_error": "On alloys and other crystals with few anions or none in our tests, it missed measured formation enthalpies by 0.05 eV per atom and volumes by 1.5% on average. Its competing phases and elements may have used any of our builds. Put on one zero, their energies agreed within 0.13 meV per atom in nine of ten, but about one magnetic run in fifty ended in another state."}, "notes": ["A learned potential took the relaxation's first steps, and DFT finished it. No distortion of lower symmetry was looked for, except any that an order of spins or orbitals brings, so the crystal may be unstable against one.", "The hull is built from a list of measured and predicted phases of these elements, in the same method. Most of those were relaxed by a learned potential and then loosely by DFT, which in a few left the potential's cell as it was.", "The states at the Fermi level are averaged over about 0.1 eV.", "A label such as Li1 counts that element's sites, in the structure's order.", "The formation energy is relative to bcc Li, fcc Sr (ferromagnetic in r²SCAN, unlike the real metal; the moments lower that metal by about 8 meV per Sr atom) and tetragonal In.", "Our list of phases has no other structure of this formula, so none was compared."], "values": {"formation_energy_eV_per_atom": -0.214, "energy_above_hull_meV_per_atom": 19, "cohesive_energy_eV_per_atom": 2.04, "band_gap_eV": 0.0, "states_at_fermi_level_per_eV_per_atom": 0.72, "unenhanced_sommerfeld_coefficient_mJ_per_K2_per_mol_of_atoms": 1.7, "density_g_per_cm3": 3.04, "volume_Å3_per_atom": 35.69, "magnetic_order": "none", "dimensions_of_bonding": 3, "is_polar": false, "nearest_neighbours_Å": {"Li–Sr": 3.48, "Sr–In": 3.51}, "neighbours": {"Li1": "8 Sr (6 at 3.63 and 2 at 3.74 Å)", "Li2": "8 Sr (2 at 3.48 and 6 at 3.58 Å) [cube]", "Li3": "8 Sr at 3.54 to 3.82 Å", "Sr1": "5 Li (1 at 3.48, 3 at 3.60 and 1 at 3.74 Å), 3 In at 3.55 Å and 6 Sr (3 at 4.09 and 3 at 4.16 Å)", "Sr2": "4 Li (1 at 3.54 and 3 at 3.58 Å), 4 In (1 at 3.56 and 3 at 3.59 Å) and 6 Sr (3 at 4.09 and 3 at 4.12 Å)", "Sr3": "1 In at 3.51 Å, 7 Li (3 at 3.58, 3 at 3.63 and 1 at 3.82 Å) and 6 Sr (3 at 4.16 and 3 at 4.29 Å)", "In": "8 Sr at 3.51 to 3.59 Å"}, "lowest_mixture_of_other_formulas": [{"formula": "Li6Sr3In2", "space_group": "Im-3m", "share_of_atoms": 0.611, "formation_energy_eV_per_atom": -0.258, "structure_is_by_analogy": true}, {"formula": "Sr28In11", "space_group": "Imm2", "share_of_atoms": 0.197, "formation_energy_eV_per_atom": -0.388, "structure_is_from": "the Materials Project"}, {"formula": "Sr", "share_of_atoms": 0.192}], "energy_above_that_mixture_meV_per_atom": 19}, "structure": {"cell": {"a": 5.853, "c": 14.434}, "sites": [["Li", "1a", 0, 0, 0], ["Li", "1b", 0, 0, 0.5], ["Li", "2d", "1/3", "2/3", 0.1731], ["Sr", "2c", 0, 0, 0.259], ["Sr", "2d", "1/3", "2/3", 0.4184], ["Sr", "2d", "1/3", "2/3", 0.9087], ["In", "2d", "1/3", "2/3", 0.6653]], "relaxed_in": "r²SCAN", "before_relaxation": {"source": "a calculated one from the Alexandria database", "space_group": "P-3m1", "cell": {"a": 5.855, "c": 14.293}, "sites": [["Li", "1a", 0, 0, 0], ["Li", "1b", 0, 0, 0.5], ["Li", "2d", "1/3", "2/3", 0.1728], ["Sr", "2c", 0, 0, 0.2566], ["Sr", "2d", "1/3", "2/3", 0.4181], ["Sr", "2d", "1/3", "2/3", 0.9108], ["In", "2d", "1/3", "2/3", 0.6661]]}}, "notes_on_the_results": {"notes": ["The relaxed crystal is itself among the listed phases, one from Alexandria.", "No lower state came from starting with parallel or opposed spins. The first, coarse run had moments, which died in the relaxation."]}, "run_times": {"relaxation_and_ground_state": ["The learned potential PET-MAD, first guess at the structure, which DFT may not use (12 atoms): 9 s on 4 vCPUs (Intel Xeon).", "r²SCAN single point, 6 runs (12 atoms): from 10 s (72 k-points, light settings) to 49 s (72 k-points, spin-polarised, light settings) on 4 vCPUs (Intel Xeon), summing to 2.6 min.", "r²SCAN single point, 3 runs (24 atoms, 36 k-points, spin-polarised, light settings): 12 to 46 s each on 16 vCPUs, summing to 71 s.", "r²SCAN relaxation, 3 runs (12 atoms): from 11 s (243 k-points, 2 steps) to 2.0 min (144 k-points, spin-polarised, 5 steps) on 16 vCPUs (Intel Xeon), summing to 2.8 min.", "r²SCAN single point with band energies (12 atoms, 144 k-points, bands at 99 k-points): 12 s on 16 vCPUs (Intel Xeon).", "Together these used 78 vCPU-minutes."]}}